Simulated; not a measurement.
{"formula": "BaAs3", "space_group": "C2/m", "property": "Seebeck coefficient against doping and temperature", "of": {"carriers": "electrons"}, "method": {"name": "Boltzmann equation at a constant relaxation time, on HSE06's bands with spin–orbit coupling, as our own script fitted them to its levels and r²SCAN's", "program": "The DFT code and BoltzTraP2 26.3.1", "known_error": "In our tests on five undoped semimetals at 300 K, it had the wrong sign in two, and missed the measured coefficients by 8 to 79 μV/K, while it gave another, Fe₂VAl, a false gap of about 1 eV. In later tests with the DFT code on ScAs and WSi₂, whose bands overlap by over 1 eV, it had the right signs, and missed their small coefficients by up to 7 μV/K. Our only test on a doped crystal whose bands overlap by over 0.1 eV in r²SCAN was Cu₃SbSe₄, which is really a semiconductor, and there it missed measured coefficients by up to 370 μV/K."}, "notes": ["BoltzTraP2 interpolated the bands from 708 k-points that symmetry leaves distinct, and misses further points near the edges by about 3 meV.", "Each mass is that of one parabolic band with as many electrons and the same conductivity or Seebeck coefficient. Those are of the electrons alone, and count the undoped crystal's own among them.", "The values without an axis are for grains of all orientations side by side. In so low a symmetry the axes are the conductivity's principal ones, which are found anew at each doping and temperature.", "While one sign of carrier conducts, the coefficient depends on how the relaxation time changes with energy, and not on its length. The second set of values has scattering in proportion to the density of states, which in doped crystals missed measurements by more, nearly always falling short, and sometimes had the wrong sign. Among undoped semimetals it had the measured sign in CoSi, NbP, NbAs, TaAs and ScAs, but on r²SCAN's bands not in Fe₂VAl.", "Doping only moves the Fermi level in the static crystal's bands, which is crude at 10²¹ per cm³. Phonon drag and polarons are left out, and whether the crystal can be so doped or so heated isn't calculated."], "caution": "Some of these results are doubtful; see the notes after them.", "structure": {"cell": {"a": 10.164, "b": 7.783, "c": 6.046, "beta": 113.39}, "sites": [["Ba", "4i", 0.1634, 0, 0.3371], ["As", "4i", 0.4953, 0, 0.2027], ["As", "8j", 0.1391, 0.2348, 0.8173]], "relaxed_in": "r²SCAN+rVV10", "starting_structure": "a calculated one from the Materials Project"}, "values": {"seebeck_coefficient_microvolt_per_K": null}, "ground_state": {"method": "r²SCAN+rVV10", "program": "dft", "energy_above_hull_meV_per_atom": 0, "magnetic_order": "none"}, "notes_on_the_results": {"notes": ["The fit to HSE06's levels misses by more than our check allows. So the figures are only a guide, and aren't counted as this crystal's values.", "The bands are r²SCAN's, corrected by a fit to HSE06's own levels at 68 k-points. Near the edges the fit misses a point that is left out of it by about 40 meV, on average.", "The bands have an overlap of 0.03 eV, against an overlap of 0.19 eV in r²SCAN with spin–orbit coupling. A narrow gap or an overlap can change much with the method, and these results with it. HSE06 was made self-consistent on a thin k-mesh, which can widen a narrow gap by about 0.05 eV.", "Within 0.3 eV of their bottom, the conduction bands have minima at the zone-boundary point k = (0, 0, 0.5) (one valley) and at a point near k = (0.83, 0, 0.12) (2 valleys, 0.09 eV higher). Here k is in the reciprocal axes of the conventional cell. Valleys with a barrier of under 15 meV between them count as one.", "If the real crystal has a gap, even HSE06 may leave it too narrow or closed, since the structure was relaxed without one, which can move the bonds that set it.", "The undoped crystal's own electrons and holes change the coefficient by 10 μV/K or more up to 10¹⁹ per cm³ at 300 K, up to 10²⁰ at 600 K and up to 10²⁰ at 900 K, and the second set's often at heavier doping and lower temperature too. Those values, of which some even have their sign reversed, hang on the overlap, and on giving electrons and holes the same relaxation time.", "The undoped values hang on the overlap, and the coefficient above all on the assumption that electrons and holes have the same relaxation time. At 300, 600 and 900 K the two sets disagree even in its sign, so the bands alone don't settle it.", "The highest power factor is sought among the dopings of 10¹⁷ to 10²¹ per cm³ that give the coefficient the carriers' own sign, and leave the Fermi level within 0.5 eV of the overlap. At 300, 600 and 900 K it is still rising at one of those limits. At 300, 600 and 900 K its coefficient is under 100 μV/K in size, so the carriers' own conduction of heat would leave a poor thermoelectric.", "The remaining notes are on the crystal's structure and ground state.", "Learned potentials relaxed some other structures of this formula and put them higher, and DFT didn't calculate them, so one may still be lower."]}, "run_times": {"this_property": ["r²SCAN single point (8 atoms, 48 k-points): 8 s on 4 vCPUs (AMD EPYC).", "r²SCAN single point (8 atoms, 384 k-points): 10 s on 16 vCPUs (AMD EPYC).", "r²SCAN single point with band energies (8 atoms, 196 k-points, bands at 303 k-points): 17 s on 16 vCPUs (AMD EPYC).", "r²SCAN single point with band energies (8 atoms, 196 k-points, bands at 38 k-points): 17 s on 4 vCPUs (AMD EPYC).", "r²SCAN+SOC single point with band energies, 12 runs (8 atoms, 252 k-points): from 17 s (bands at 8 k-points) to 49 s (bands at 128 k-points) on 16 vCPUs (AMD EPYC), summing to 6.7 min.", "Gaussian-process model of a hybrid's correction to the bands, 5 runs: 1 to 2 s each on 4 vCPUs (Intel Xeon), summing to 6 s.", "HSE06+SOC single point with band energies, 4 runs (8 atoms, 18 k-points, light settings): from 7.3 min (bands at 14 k-points) to 11 min (bands at 18 k-points) on 16 vCPUs (AMD EPYC), summing to 36 min.", "BoltzTraP2, band interpolation and Boltzmann transport (8 atoms, 4 bands, 708 irreducible k-points): 24 s on 4 vCPUs (Intel Xeon).", "BoltzTraP2, band interpolation and search for valleys (8 atoms, 4 bands, 708 irreducible k-points): 22 s on 4 vCPUs (Intel Xeon).", "Together these used 12 vCPU-hours."]}}